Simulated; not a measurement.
{"material": "amorphous Al₇₇Si₂₃ oxide", "nominal_atomic_percent": {"Al": 29.45, "O": 61.76, "Si": 8.8}, "how_its_cells_were_made": "The learned potential PET-MAD-S 1.6 cooled 6 melts of about 102 atoms (starting temperature 3600 to 4400 K) at 79 to 97 K/ps, with its pressure corrected to DFT's, to 45% of their starting temperature, and then to 300 K in a few ps. VASP, in r²SCAN+rVV10 without spin, then relaxed each glass's atoms and volume at 0 K. Springs kept the hot anions from pairing. So fast a quench leaves more disorder than a real glass has, and the composition may really crystallise or unmix.", "cell": "Number 1 of 6. One cell's values scatter about the glass's.", "atoms_in_the_cell": {"Al": 30, "O": 63, "Si": 9}, "structure": {"method": "A learned potential's quench, last relaxed in r²SCAN+rVV10 by our DFT code.", "cubic_cell_side_angstrom": 10.676, "positions_angstrom": {"Al": [[6.56, 6.57, 4.78], [7.09, 4.34, 7.62], [9.85, 7.61, 4.3], [0.93, 2.19, 4.68], [4.21, 2.74, 0.5], [4.14, 10.57, 2.15], [6.63, 0.95, 3.94], [7.88, 8.83, 10.06], [1.21, 7.16, 6.98], [2.27, 5.15, 5.0], [8.4, 2.84, 4.87], [1.06, 6.93, 2.29], [10.53, 9.63, 0.3], [3.81, 7.29, 3.31], [10.26, 6.97, 10.09], [1.38, 1.51, 1.76], [2.27, 4.38, 0.77], [0.09, 4.34, 3.15], [8.12, 5.42, 10.12], [5.11, 10.62, 10.19], [7.64, 9.29, 5.8], [9.75, 2.79, 7.33], [7.12, 2.53, 10.35], [9.64, 0.21, 5.18], [4.38, 5.95, 6.24], [5.57, 4.06, 4.7], [0.97, 10.03, 3.04], [8.28, 5.52, 2.84], [5.68, 5.01, 1.58], [3.86, 8.25, 8.57]], "O": [[0.26, 0.13, 1.54], [2.57, 6.08, 6.53], [10.09, 6.15, 3.03], [6.22, 10.07, 5.12], [5.49, 3.81, 7.84], [6.06, 1.53, 9.26], [8.54, 7.2, 10.17], [6.54, 2.65, 4.57], [4.92, 7.12, 7.55], [0.53, 0.32, 4.42], [3.96, 4.47, 1.26], [4.84, 7.0, 4.79], [2.45, 0.25, 2.53], [7.52, 5.42, 1.17], [4.55, 1.61, 7.04], [7.8, 3.82, 9.34], [2.45, 1.96, 5.47], [3.58, 10.21, 5.82], [0.5, 8.39, 3.26], [3.86, 7.25, 9.98], [6.74, 10.07, 10.65], [0.03, 7.16, 5.76], [3.93, 4.49, 5.16], [8.27, 3.5, 6.59], [7.1, 7.68, 6.24], [2.22, 8.51, 7.77], [9.3, 9.63, 9.32], [3.8, 2.69, 9.47], [6.87, 0.06, 2.47], [1.12, 5.1, 1.83], [4.32, 9.86, 8.87], [2.69, 7.65, 1.76], [10.12, 2.07, 5.74], [6.83, 8.55, 8.66], [8.02, 6.91, 3.94], [9.06, 9.2, 4.78], [7.27, 5.97, 8.34], [9.6, 1.47, 8.45], [8.35, 1.11, 4.38], [2.23, 0.64, 7.77], [6.24, 5.23, 5.96], [0.46, 6.58, 8.53], [4.99, 6.84, 1.81], [4.43, 9.32, 0.86], [9.97, 5.18, 10.13], [0.14, 9.99, 7.32], [8.81, 9.49, 1.0], [0.56, 2.55, 2.92], [0.32, 7.87, 0.65], [4.59, 1.04, 0.86], [5.97, 3.37, 0.73], [4.79, 0.76, 3.7], [8.42, 10.5, 6.82], [2.34, 6.4, 3.78], [0.2, 3.98, 7.84], [8.17, 1.5, 0.6], [8.95, 3.99, 3.59], [6.24, 5.07, 3.36], [1.88, 4.81, 9.82], [2.35, 2.61, 0.89], [4.16, 9.08, 3.48], [1.15, 9.96, 9.79], [0.94, 4.11, 4.73]], "Si": [[6.56, 7.31, 7.76], [4.92, 2.42, 8.39], [0.54, 4.94, 9.03], [3.99, 7.75, 0.8], [9.48, 10.61, 8.06], [4.64, 10.09, 4.65], [7.73, 0.05, 1.14], [1.51, 9.97, 8.25], [3.16, 0.99, 6.5]]}}, "density": {"method": "The volume that VASP's r²SCAN+rVV10 gave after the learned potential's quench.", "known_error": "It was 4% from the measured density (root mean square) in 45 oxide glasses and dense films.", "g_per_cm3": 2.83}, "thermal_conductivity": {"method": "Calculated by the harmonic theory of Allen and Feldman, in r²SCAN+rVV10 without spin, by our plane-wave PAW DFT code. That relaxed the cell's atoms again at its volume, to 0.003 eV/Å, and found its force constants by perturbation theory, at 500 eV and Γ. They were interpolated to 4×4×4 wavevectors, with the long-ranged forces of the Born charges. A mode's diffusivity sums its couplings to the others by the heat flux, and we gave that sum's delta function a Gaussian's standard deviation of 1.5 meV, which is four spacings of the lower half of the modes. The modes have Bose–Einstein statistics, and the structure is frozen at every temperature. Anharmonicity, the long free paths of sound waves, any electrons' heat and a film's interfaces are left out.", "known_error": "It usually reads low, and it failed its check on films. For about 55 bulk oxide glasses at room temperature, it gave a median 0.8 of the measured value, and 0.65 to 1.1 for eight in ten. About a quarter of those were measured as diffusivities, which we multiplied by our own heat capacities. For 19 oxide and nitride films the median was 0.8 too, but that range was 0.5 to 1.6, and it predicted the changes between one laboratory's films no better than assuming none. In–Zn and In–Ga–Zn oxides read 0.45 to 0.75, and no oxide of Hf or Zr could be checked. Other temperatures are nearly unchecked, and the cold values can be much lower still, as Si₃N₄'s was at 100 K.", "at_300_k_w_per_m_k": 1.21, "along_x_y_and_z_at_300_k_w_per_m_k": [1.23, 1.28, 1.13], "by_temperature_w_per_m_k": {"100 K": 0.487, "150 K": 0.753, "200 K": 0.955, "250 K": 1.1, "300 K": 1.21, "400 K": 1.36, "500 K": 1.44, "600 K": 1.49}}, "dielectric_response": {"method": "Perturbation theory in r²SCAN+rVV10 by our DFT code, on a shifted 2×2×2 mesh, with the ions' part from the harmonic modes at Γ. One soft mode can dominate that part in a cell.", "known_error": "These weren't themselves checked against measurements. In 356 oxide cells both constants were a median 2% above those of a method in VASP, whose static constant erred by about 25% against measured oxides. That one was 1.6 to 1.8 times too high for five of nine films with much La or Zr, and only 0.4 to 0.6 of the four highest measured constants, those of Nb₂O₅, SrTa₂O₆, LaLuO₃ and a bismuth borate.", "electronic_dielectric_constant": 2.57, "static_dielectric_constant": 6.36, "mean_born_charges_e": {"Al": 2.74, "O": -1.74, "Si": 3.08}}, "run_times": ["r²SCAN+rVV10 relaxation, perturbation theory with a field and Allen–Feldman sums in our DFT code (102 atoms): 413 s on 16 vCPUs (AMD EPYC)."]}